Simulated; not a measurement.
{"series": "K on B's site in different crystals", "what_changes": "the host, in order of its band gap", "about": "These values are gathered from the members' own records, and the series may have further members that aren't given here. A pair of members is compared in the methods that have both. The methods disagree on it if two put it in opposite orders, each by more than any stated margin, and it's otherwise too close to tell if one is within that margin. Signs are counted likewise. A percentage is null where the mean size is within the margin. Agreement between methods doesn't show that they're right.", "quantities": [{"quantity": "the donor level, at which it stops being positive, in eV below the conduction-band bottom", "methods_and_checks": ["Each member is one guest atom in a supercell at one k-point, corrected for the cell's size, and usually by a larger cell in r²SCAN, which in narrow gaps has four. With VASP its structures were searched for in PBEsol and relaxed in r²SCAN, with rVV10 where that is named. The hybrids HSE06 and DD-RSH-CAM, in our DFT code, start mainly from those and from each other's, and r²SCAN's levels are set against HSE06's band edges, so the three aren't independent. Spin–orbit coupling is left out. Where an element has several sites, members may be on different ones. A value that isn't settled is left out, and the members' own records have further doubts. On 104 measured levels r²SCAN was 14% of the gap off on average, which passed our mark. It missed on 3d metals on a site and in Ge. On 105 measured levels HSE06 was 13% of the gap off on average, which passed our mark. It missed on 3d metals on a site, on interstitials and in Ge. On 98 measured levels DD-RSH-CAM was 16% of the gap off on average, which passed our mark. It missed on 3d metals on a site, on interstitials, in Ge, on single acceptors, on interstitial hydrogen and on 3d metals. The tests of the method as it's run here weren't blind: the calculation, and our rules for which values count, were refined after results on those cases had been seen, though nothing was fitted to them. In earlier blind tests against measurement, all three passed our mark on hydrogen and missed it on single donors, and r²SCAN passed it on 3d metals and missed it on single acceptors. A level in the gap is never negative, so the tally of signs says nothing here."], "members": [{"member": "BAs (F-43m)", "note": "It isn't settled in r²SCAN.", "HSE06": 1.46, "DD-RSH-CAM": 1.4}, {"member": "BP (F-43m)", "note": "It was also given starting structures that our other runs suggested, which other members may have lacked.", "r²SCAN": 1.13, "HSE06": 1.29, "DD-RSH-CAM": 1.21}, {"member": "Al7BN8 (Cm)", "note": "It isn't settled in r²SCAN. In HSE06 and DD-RSH-CAM a state came from a start with a further trapped hole, which r²SCAN wasn't given.", "HSE06": 4.29, "DD-RSH-CAM": 4.49}, {"member": "BN (P6_3/mmc)", "note": "None is counted, though there may be one, in r²SCAN+rVV10. It isn't settled in HSE06 and DD-RSH-CAM."}, {"member": "BN (F-43m)", "note": "HSE06 isn't given the part of the larger supercell's change that it has already gained.", "r²SCAN": 3.88, "HSE06": 4.11, "DD-RSH-CAM": 4.29}], "agreement": {"margin": 0.05, "all methods": {"on_each_member's_sign": {"agree": 4, "disagree": 0}, "on_each_pair's_order": {"agree": 6, "disagree": 0}}, "DD-RSH-CAM against HSE06": {"on_each_member's_sign": {"agree": 4, "disagree": 0}, "on_each_pair's_order": {"agree": 6, "disagree": 0}, "mean_difference": 0.06, "mean_absolute_difference_as_percent_of_the_mean_size": 4.7, "mean_absolute_difference_in_changes_between_members_as_percent_of_their_mean_size": 9.3}, "r²SCAN against HSE06": {"on_each_member's_sign": {"agree": 2, "disagree": 0}, "on_each_pair's_order": {"agree": 1, "disagree": 0}, "mean_difference": -0.195, "mean_absolute_difference_as_percent_of_the_mean_size": 7.2, "mean_absolute_difference_in_changes_between_members_as_percent_of_their_mean_size": 2.5}}}, {"quantity": "the acceptor level, at which it turns negative, in eV above the valence-band top", "methods_and_checks": ["Each member is one guest atom in a supercell at one k-point, corrected for the cell's size, and usually by a larger cell in r²SCAN, which in narrow gaps has four. With VASP its structures were searched for in PBEsol and relaxed in r²SCAN, with rVV10 where that is named. The hybrids HSE06 and DD-RSH-CAM, in our DFT code, start mainly from those and from each other's, and r²SCAN's levels are set against HSE06's band edges, so the three aren't independent. Spin–orbit coupling is left out. Where an element has several sites, members may be on different ones. A value that isn't settled is left out, and the members' own records have further doubts. On 104 measured levels r²SCAN was 14% of the gap off on average, which passed our mark. It missed on 3d metals on a site and in Ge. On 105 measured levels HSE06 was 13% of the gap off on average, which passed our mark. It missed on 3d metals on a site, on interstitials and in Ge. On 98 measured levels DD-RSH-CAM was 16% of the gap off on average, which passed our mark. It missed on 3d metals on a site, on interstitials, in Ge, on single acceptors, on interstitial hydrogen and on 3d metals. The tests of the method as it's run here weren't blind: the calculation, and our rules for which values count, were refined after results on those cases had been seen, though nothing was fitted to them. In earlier blind tests against measurement, all three passed our mark on hydrogen and missed it on single donors, and r²SCAN passed it on 3d metals and missed it on single acceptors. A level in the gap is never negative, so the tally of signs says nothing here."], "members": [{"member": "BAs (F-43m)", "r²SCAN": 0.97, "HSE06": 0.94, "DD-RSH-CAM": 0.93}, {"member": "BP (F-43m)", "note": "It was also given starting structures that our other runs suggested, which other members may have lacked.", "r²SCAN": 1.17, "HSE06": 1.13, "DD-RSH-CAM": 1.14}, {"member": "Al7BN8 (Cm)", "note": "It isn't settled in r²SCAN. In HSE06 and DD-RSH-CAM a state came from a start with a further trapped hole, which r²SCAN wasn't given.", "HSE06": 1.12, "DD-RSH-CAM": 1.79}, {"member": "BN (F-43m)", "note": "It isn't settled in r²SCAN. HSE06 isn't given the part of the larger supercell's change that it has already gained.", "HSE06": 2.1, "DD-RSH-CAM": 2.66}], "agreement": {"margin": 0.05, "all methods": {"on_each_member's_sign": {"agree": 4, "disagree": 0}, "on_each_pair's_order": {"agree": 5, "disagree": 0, "too_close_to_tell": 1}}, "DD-RSH-CAM against HSE06": {"on_each_member's_sign": {"agree": 4, "disagree": 0}, "on_each_pair's_order": {"agree": 5, "disagree": 0, "too_close_to_tell": 1}, "mean_difference": 0.307, "mean_absolute_difference_as_percent_of_the_mean_size": 23.6, "mean_absolute_difference_in_changes_between_members_as_percent_of_their_mean_size": 74.2}, "r²SCAN against HSE06": {"on_each_member's_sign": {"agree": 2, "disagree": 0}, "on_each_pair's_order": {"agree": 1, "disagree": 0}, "mean_difference": 0.035, "mean_absolute_difference_as_percent_of_the_mean_size": 3.4, "mean_absolute_difference_in_changes_between_members_as_percent_of_their_mean_size": 5.3}}}, {"quantity": "formation energy from the elements at 0 K, with the Fermi level in mid-gap, in eV", "methods_and_checks": ["The guest comes from its element at 0 K, and any atom that it replaces returns to its own, so no compound limits their chemical potentials. The Fermi level is in the middle of HSE06's gap, and each method has its own lowest charge there. The elements have r²SCAN's structures and magnetic orders in each method, but for weak moments and moves worth under 0.05 eV, and any change that r²SCAN found in a larger supercell is added in each. Unless it's noted otherwise, the r²SCAN and rev-vdW-DF2 values are VASP's, shifted by our DFT code's difference from it on single points in r²SCAN. The HSE06 value comes from the same code and supercells as its levels, with no dispersion forces. The rev-vdW-DF2 value comes from single points in VASP on r²SCAN's structures and spins, at each charge within 0.5 eV of the lowest in r²SCAN. HSE06's and rev-vdW-DF2's formation energies haven't been checked against measurements."], "members": [{"member": "BAs (F-43m)", "r²SCAN": 7.26, "HSE06": 7.59, "rev-vdW-DF2": 6.81}, {"member": "BP (F-43m)", "note": "It was also given starting structures that our other runs suggested, which other members may have lacked.", "r²SCAN": 9.28, "HSE06": 9.54, "rev-vdW-DF2": 8.71}, {"member": "Al7BN8 (Cm)", "note": "In HSE06 and DD-RSH-CAM a state came from a start with a further trapped hole, which r²SCAN wasn't given.", "r²SCAN": 3.31, "HSE06": 3.32, "rev-vdW-DF2": 3.33}, {"member": "BN (F-43m)", "note": "HSE06 isn't given the part of the larger supercell's change that it has already gained.", "r²SCAN": 16.42, "HSE06": 16.89}], "agreement": {"margin": 0.1, "all methods": {"on_each_member's_sign": {"agree": 4, "disagree": 0}, "on_each_pair's_order": {"agree": 6, "disagree": 0}}, "HSE06 against r²SCAN": {"on_each_member's_sign": {"agree": 4, "disagree": 0}, "on_each_pair's_order": {"agree": 6, "disagree": 0}, "mean_difference": 0.267, "mean_absolute_difference_as_percent_of_the_mean_size": 3.0, "mean_absolute_difference_in_changes_between_members_as_percent_of_their_mean_size": 3.5}, "rev-vdW-DF2 against r²SCAN": {"on_each_member's_sign": {"agree": 3, "disagree": 0}, "on_each_pair's_order": {"agree": 3, "disagree": 0}, "mean_difference": -0.333, "mean_absolute_difference_as_percent_of_the_mean_size": 5.2, "mean_absolute_difference_in_changes_between_members_as_percent_of_their_mean_size": 9.9}}}]}